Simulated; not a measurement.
{"material": "amorphous Sr₀.₇Ti₀.₃O₁.₃ on 3C-SiC", "family": "amorphous insulators on silicon, germanium and other cubic channels", "design": {"channel": "3C-SiC", "host": "Sr", "guest": "Ti", "share": 0.3, "nitrogen": 0}, "what": "one cell of amorphous Sr₀.₇Ti₀.₃O₁.₃", "formula": "Sr31Ti13O57", "method": "Quenched from the melt with the learned potential PET-MAD, which also gave the vibrations, and relaxed with its cell in r²SCAN (our DFT code). The gap with vibrations is from one snapshot, so its difference from the gap at rest is noisy. A gap is at Γ. It passes over one filled level for every 20 anions, and up to as many empty ones that are spread over fewer than ten atoms. The optical permittivity is from r²SCAN in VASP.", "check_against_measurements": {"summary": "This method failed its check, against internal photoemission from one group on 12 channels and photoemission from seven groups on silicon. Between channels, a change in the insulator's conduction edge over the channel's valence edge was 0.68 eV off (root mean square), where 0.5 was allowed and predicting no change gives 0.70. A change of insulator was 0.69 eV off for electrons, against 0.64, and 0.87 for holes, against 0.92. Without silica, both were about twice as far off as predicting no change. Against internal photoemission, the conduction edges of insulators other than silica lay 0.5 eV too low on silicon, on average, and 0.5 eV too high on germanium. Barriers for holes were 0.7 eV too high on average, and Al₂O₃'s and HfO₂'s on silicon 0.9 to 2.3 eV too high. Nine of the alloy channels weren't compared, SiGe among them. The channel's gap, which the barrier for electrons subtracts, is unchecked, as are the density, the permittivity and the bonds.", "properties": {}}, "caveats": ["By our own rule, a cell is partly crystallised if its cations' strongest Bragg peak is over half a perfect crystal's. Glassy ones have 0.15 to 0.4 of it, and some lie between.", "The hybrid's gaps of these glasses can miss those of real films by about 2 eV either way. Silica's is 9.9 eV against a measured 8.9 (Afanas'ev and Stesmans, 2000)."], "quench_ps": 13.8, "partly_crystallised": false, "density_g_cm3": 4.017, "optical_permittivity_zz": 3.316, "gap_ev": {"r2scan": 3.488, "hse06": 4.453, "dielectric_dependent_pbe0": 5.636, "dielectric_dependent_pbe0_with_vibrations": 5.525}, "cations": {"Sr": {"anions_around": 5.903, "median_bond_angstrom": 2.54}, "Ti": {"anions_around": 4.538, "median_bond_angstrom": 1.84}}, "largest_force_left_ev_angstrom": 0.056, "structure_from_learned_potential": {"lattice_angstrom": [[12.136, 0.0, 0.0], [0.0, 12.136, 0.0], [0.0, 0.0, 12.136]], "sites_fractional": [["O", 0.5998, 0.1827, 0.9572], ["Sr", 0.5377, 0.6787, 0.0091], ["Sr", 0.5397, 0.452, 0.285], ["O", 0.8009, 0.0387, 0.5353], ["Sr", 0.2963, 0.4545, 0.0343], ["O", 0.8802, 0.4196, 0.8656], ["O", 0.1646, 0.3481, 0.4512], ["Sr", 0.7536, 0.123, 0.1027], ["O", 0.6582, 0.9953, 0.2378], ["O", 0.3217, 0.053, 0.8091], ["Sr", 0.5051, 0.4611, 0.8071], ["O", 0.488, 0.5279, 0.4566], ["O", 0.9273, 0.807, 0.2429], ["O", 0.4005, 0.802, 0.6277], ["Ti", 0.6713, 0.9765, 0.5882], ["Sr", 0.2069, 0.7571, 0.5703], ["O", 0.1414, 0.5566, 0.6326], ["O", 0.524, 0.6258, 0.6961], ["Sr", 0.3823, 0.0043, 0.6064], ["O", 0.5578, 0.0075, 0.4998], ["O", 0.1709, 0.1036, 0.1953], ["Sr", 0.6558, 0.4761, 0.541], ["O", 0.3883, 0.9508, 0.2699], ["Ti", 0.1808, 0.0913, 0.7779], ["O", 0.2061, 0.9509, 0.5476], ["O", 0.3852, 0.603, 0.9042], ["Ti", 0.2821, 0.611, 0.2574], ["O", 0.3781, 0.2599, 0.066], ["O", 0.6667, 0.7581, 0.1702], ["O", 0.1668, 0.1773, 0.6531], ["Sr", 0.9428, 0.6117, 0.8675], ["Sr", 0.7016, 0.8179, 0.8044], ["Sr", 0.5892, 0.1434, 0.3514], ["O", 0.9967, 0.8265, 0.4667], ["O", 0.6929, 0.8305, 0.6005], ["O", 0.1897, 0.6048, 0.1399], ["O", 0.3411, 0.4716, 0.2439], ["Sr", 0.2121, 0.7184, 0.9643], ["O", 0.3003, 0.1669, 0.4398], ["Sr", 0.2668, 0.0993, 0.0309], ["Ti", 0.527, 0.28, 0.0507], ["O", 0.4774, 0.8798, 0.0746], ["O", 0.8756, 0.2592, 0.6871], ["O", 0.6779, 0.3327, 0.4009], ["Sr", 0.7921, 0.6395, 0.2805], ["Sr", 0.0204, 0.4974, 0.1879], ["O", 0.7151, 0.6412, 0.4521], ["Ti", 0.2218, 0.5456, 0.7579], ["Sr", 0.3133, 0.4756, 0.5129], ["Sr", 0.505, 0.9979, 0.8979], ["O", 0.793, 0.1764, 0.3045], ["Sr", 0.0187, 0.479, 0.4929], ["Ti", 0.4232, 0.7181, 0.7541], ["O", 0.0177, 0.8132, 0.9521], ["Sr", 0.746, 0.1506, 0.8023], ["O", 0.9859, 0.6174, 0.3569], ["O", 0.13, 0.3467, 0.1164], ["Sr", 0.0657, 0.9254, 0.1248], ["Ti", 0.8265, 0.3935, 0.7284], ["O", 0.6782, 0.3751, 0.7315], ["O", 0.684, 0.931, 0.0134], ["O", 0.9151, 0.7839, 0.7454], ["O", 0.7243, 0.6618, 0.9255], ["Sr", 0.2175, 0.9958, 0.3561], ["Sr", 0.8367, 0.7762, 0.0534], ["O", 0.8461, 0.3077, 0.1258], ["O", 0.3904, 0.7072, 0.2028], ["Sr", 0.7565, 0.4689, 0.0222], ["O", 0.9108, 0.3729, 0.3438], ["Sr", 0.8533, 0.2277, 0.4893], ["Sr", 0.0007, 0.2019, 0.2254], ["Ti", 0.6164, 0.8935, 0.1391], ["Sr", 0.0156, 0.9928, 0.5772], ["Sr", 0.837, 0.9735, 0.3271], ["Sr", 0.5402, 0.7214, 0.4995], ["O", 0.258, 0.6971, 0.7602], ["O", 0.9093, 0.5914, 0.065], ["O", 0.134, 0.1621, 0.8966], ["Ti", 0.9705, 0.8927, 0.832], ["Sr", 0.0445, 0.3326, 0.9403], ["O", 0.8563, 0.9807, 0.8541], ["O", 0.585, 0.2615, 0.186], ["Sr", 0.2643, 0.2795, 0.2505], ["O", 0.1392, 0.5141, 0.8829], ["O", 0.1597, 0.8176, 0.2756], ["O", 0.8617, 0.5031, 0.6294], ["O", 0.3263, 0.4487, 0.7183], ["Sr", 0.8528, 0.71, 0.5649], ["Ti", 0.1726, 0.2086, 0.5021], ["O", 0.2318, 0.6255, 0.3983], ["O", 0.6256, 0.017, 0.729], ["O", 0.9171, 0.0368, 0.16], ["Ti", 0.0337, 0.7593, 0.3365], ["O", 0.2571, 0.8919, 0.0613], ["O", 0.7218, 0.4699, 0.2196], ["Ti", 0.3575, 0.8552, 0.1683], ["Ti", 0.783, 0.337, 0.2716], ["O", 0.0514, 0.1394, 0.44], ["O", 0.5404, 0.4255, 0.0109], ["O", 0.0852, 0.9703, 0.7656], ["O", 0.4996, 0.807, 0.8462]]}, "structure_after_r2scan": {"lattice_angstrom": [[11.788, -0.025, 0.464], [-0.025, 12.32, 0.404], [0.464, 0.404, 12.128]], "sites_fractional": [["O", 0.6533, 0.2625, 0.9858], ["Sr", 0.5262, 0.6576, 0.0282], ["Sr", 0.5343, 0.4552, 0.2844], ["O", 0.8055, 0.0308, 0.5221], ["Sr", 0.2842, 0.4601, 0.0328], ["O", 0.8721, 0.4313, 0.8555], ["O", 0.1903, 0.3433, 0.4484], ["Sr", 0.7578, 0.1489, 0.1195], ["O", 0.6415, 0.0264, 0.247], ["O", 0.296, 0.0495, 0.8143], ["Sr", 0.5044, 0.4542, 0.823], ["O", 0.4935, 0.5447, 0.449], ["O", 0.9579, 0.8093, 0.2331], ["O", 0.3812, 0.7516, 0.6105], ["Ti", 0.6749, 0.9671, 0.59], ["Sr", 0.1804, 0.7448, 0.5783], ["O", 0.1279, 0.5426, 0.6392], ["O", 0.549, 0.6349, 0.7176], ["Sr", 0.3794, 0.9521, 0.6402], ["O", 0.5536, 0.986, 0.5094], ["O", 0.1882, 0.0949, 0.205], ["Sr", 0.6595, 0.4769, 0.5332], ["O", 0.4313, 0.9338, 0.2404], ["Ti", 0.1624, 0.1047, 0.7787], ["O", 0.2113, 0.9382, 0.5481], ["O", 0.383, 0.6077, 0.9042], ["Ti", 0.2721, 0.6095, 0.2534], ["O", 0.3982, 0.2919, 0.9852], ["O", 0.6935, 0.8213, 0.1932], ["O", 0.1882, 0.1987, 0.6559], ["Sr", 0.9568, 0.6105, 0.8665], ["Sr", 0.6651, 0.7894, 0.7941], ["Sr", 0.5678, 0.1525, 0.3729], ["O", 0.0187, 0.8054, 0.4519], ["O", 0.7075, 0.8242, 0.5975], ["O", 0.1836, 0.6086, 0.1373], ["O", 0.3271, 0.473, 0.2515], ["Sr", 0.2194, 0.733, 0.9622], ["O", 0.3215, 0.159, 0.4298], ["Sr", 0.2544, 0.1531, 0.023], ["Ti", 0.5256, 0.3079, 0.0584], ["O", 0.4935, 0.8425, 0.0633], ["O", 0.8485, 0.239, 0.7114], ["O", 0.6672, 0.3328, 0.4038], ["Sr", 0.8007, 0.6517, 0.2679], ["Sr", 0.0139, 0.488, 0.1791], ["O", 0.7294, 0.6478, 0.4479], ["Ti", 0.2068, 0.5385, 0.761], ["Sr", 0.3141, 0.4905, 0.5136], ["Sr", 0.4606, 0.9714, 0.9137], ["O", 0.7922, 0.1878, 0.3111], ["Sr", 0.0339, 0.4737, 0.4781], ["Ti", 0.4107, 0.692, 0.7518], ["O", 0.0313, 0.8177, 0.9398], ["Sr", 0.7444, 0.0995, 0.8407], ["O", 0.9855, 0.6126, 0.339], ["O", 0.1447, 0.325, 0.1134], ["Sr", 0.0824, 0.939, 0.1175], ["Ti", 0.8161, 0.3817, 0.7298], ["O", 0.6651, 0.3901, 0.724], ["O", 0.6411, 0.0062, 0.0233], ["O", 0.9689, 0.7799, 0.7138], ["O", 0.7161, 0.6689, 0.9422], ["Sr", 0.2604, 0.9876, 0.356], ["Sr", 0.8334, 0.79, 0.0385], ["O", 0.8713, 0.3256, 0.1345], ["O", 0.3956, 0.6928, 0.1965], ["Sr", 0.7561, 0.4724, 0.0271], ["O", 0.9213, 0.368, 0.3559], ["Sr", 0.8548, 0.2205, 0.5074], ["Sr", 0.0111, 0.1937, 0.2419], ["Ti", 0.5938, 0.9284, 0.1542], ["Sr", 0.0127, 0.9716, 0.559], ["Sr", 0.8163, 0.9531, 0.3114], ["Sr", 0.5511, 0.7293, 0.4886], ["O", 0.2249, 0.6851, 0.7719], ["O", 0.9121, 0.6001, 0.0606], ["O", 0.1083, 0.1683, 0.8992], ["Ti", 0.9751, 0.8802, 0.8163], ["Sr", 0.0139, 0.3273, 0.9581], ["O", 0.832, 0.9128, 0.8596], ["O", 0.4995, 0.2657, 0.2067], ["Sr", 0.2853, 0.2773, 0.2614], ["O", 0.1312, 0.4901, 0.8944], ["O", 0.2018, 0.8161, 0.2509], ["O", 0.8637, 0.4699, 0.6064], ["O", 0.3427, 0.4857, 0.7142], ["Sr", 0.8646, 0.6926, 0.5604], ["Ti", 0.1912, 0.2044, 0.5038], ["O", 0.2025, 0.6274, 0.3933], ["O", 0.6257, 0.9985, 0.7333], ["O", 0.9225, 0.0455, 0.157], ["Ti", 0.0593, 0.7449, 0.3223], ["O", 0.2845, 0.9072, 0.042], ["O", 0.7316, 0.4752, 0.2288], ["Ti", 0.358, 0.8433, 0.1591], ["Ti", 0.7929, 0.3423, 0.2878], ["O", 0.0621, 0.1453, 0.4546], ["O", 0.5376, 0.4566, 0.053], ["O", 0.0508, 0.0029, 0.7516], ["O", 0.4478, 0.8185, 0.8097]]}, "run_times": ["r²SCAN and HSE06 on the channel's crystal in our DFT code (8 atoms): 9 s on 16 vCPUs (AMD EPYC).", "melt, quench and vibrations of the glass with PET-MAD, 6 runs (101 atoms): 1,499 to 1,997 s each on 4 vCPUs (AMD EPYC).", "r²SCAN relaxation of the glass in our DFT code, 6 runs (101 atoms): 167 to 757 s each on 16 vCPUs (AMD EPYC, Intel Xeon).", "levels of the glass in our DFT code, once with HSE06 and twice with dielectric-dependent PBE0, 6 runs (101 atoms): 287 to 1,269 s each on 16 vCPUs (AMD EPYC, Intel Xeon).", "melt and quench of the insulator on the channel with PET-MAD, 10 runs (233 atoms): 551 to 1,121 s each on 16 vCPUs (AMD EPYC, Intel Xeon).", "r²SCAN relaxation of the stack in our DFT code, 10 runs (233 atoms): 143 to 611 s each on 16 vCPUs (AMD EPYC, Intel Xeon)."]}